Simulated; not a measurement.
{"formula": "Cs3Ca2Br3Cl4", "space_group": "Immm", "property": "refractive index and optical absorption", "method": {"name": "r²SCAN+rVV10 by independent particles, moved to HSE06's gap, without excitons, local fields, phonons or spin–orbit coupling", "program": "dft", "known_error": "In our tests on 54 crystals with direct gaps over 1.2 eV, it missed the refractive index measured below the gap by 3% on average, while Abbe numbers were about a quarter too high, and absorption near the edge was often only half the measured."}, "notes": ["The onsets rest on HSE06's gap, which is too narrow in such halides, and leave out excitons, which lower a real edge and so take back part of that error. In our tests on five, that gap lay from 1.5 eV under the measured edge of absorption to 0.3 above it.", "The remaining notes are on the crystal's structure and ground state.", "The gap of a halide in r²SCAN+rVV10 is typically 25 to 35% too narrow, by our tests."], "caution": "Some of these results are doubtful; see the notes after them.", "values": {"refractive_index_at_long_wavelengths": 1.66, "electronic_permittivity": 2.77, "refractive_index_at_589_nm": 1.69, "refractive_index_at_589_nm_by_polarisation": {"along a": 1.68, "along b": 1.69, "along c": 1.69}, "birefringence_at_long_wavelengths": 0.011, "birefringence_at_589_nm": 0.012, "abbe_number": 41, "onset_of_direct_absorption_at_1_per_μm_eV": 6.22, "onset_above_band_gap_eV": 0.31, "onset_of_direct_absorption_at_10_per_μm_eV": 6.73, "direct_absorption_at_589_nm_per_μm": 0, "efficiency_of_an_ideal_solar_cell_0.5_μm_thick_by_direct_absorption_percent": 0.0}, "structure": {"cell": {"a": 5.35, "b": 5.63, "c": 28.39}, "sites": [["Cs", "2a", 0, 0, 0], ["Cs", "4i", 0, 0, 0.1845], ["Ca", "4i", 0, 0, 0.3982], ["Br", "2c", 0.5, 0.5, 0], ["Br", "4j", 0.5, 0, 0.0957], ["Cl", "4i", 0, 0, 0.304], ["Cl", "4j", 0.5, 0, 0.4005]], "relaxed_in": "r²SCAN+rVV10", "starting_structure": "a calculated one from the Alexandria database"}, "ground_state": {"method": "r²SCAN+rVV10", "program": "dft", "energy_above_hull_meV_per_atom": 31, "magnetic_order": "none"}, "notes_on_the_results": {"notes": ["Every transition is moved up by 0.66 eV, which makes the least direct gap 6.10 eV, as in HSE06. The band gap in HSE06 is 5.91 eV, and without phonons nothing is absorbed between the two.", "The transition across r²SCAN+rVV10's least direct gap, at Γ, is allowed: its Kane energy 2|p|²/m is 1.29 eV, as a mean over polarisations (0.00 along a, 3.9 along b and 0.00 along c). Another strong transition lies only 0.12 eV higher, and isn't counted.", "Some polarisation reaches 1 per μm at 6.13 eV, and at 6.26 eV all of them do, a spread of 0.14 eV. By axis, it is first reached at 6.26 eV along a, 6.13 eV along b and 6.23 eV along c.", "Up to 13 eV, the mean ε₂, smoothed by 0.1 eV, has peaks of 3.8 at 7.7 eV, 3.8 at 8.7 eV and 3.5 at 9.8 eV.", "Spin–orbit coupling, which is left out, narrows the band gap by 0.07 eV, and may move the onsets by as much."]}, "run_times": {"this_property": ["HSE06 single point with band energies (12 atoms, 25 k-points, bands at 5 k-points): 24 s on 16 vCPUs (Intel Xeon).", "r²SCAN+rVV10 single point with independent-particle optics (12 atoms, 48 k-points, 24-point k-mesh for the optics, 131 bands, k·p interpolation between the k-points): 53 s on 4 vCPUs (Intel Xeon).", "r²SCAN+rVV10 single point with independent-particle optics (12 atoms, 48 k-points, 1 k-point for the optics, 49 empty bands): 36 s on 4 vCPUs (Intel Xeon).", "Together these used 12 vCPU-minutes."]}}